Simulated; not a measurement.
{"formula": "InAlN2", "space_group": "Pmc2_1", "property": "lattice thermal conductivity", "of": {"temperature_K": 300}, "method": {"name": "the phonons' Boltzmann equation with three-phonon, four-phonon and isotope scattering, and wave-like tunnelling between branches, on forces from r²SCAN", "program": "The DFT code, phono3py 4.13 and FourPhonon 1.3, with our own scripts for the force constants", "known_error": "In our test of r²SCAN near 300 K on 44 crystals that are bonded in three dimensions, it lay typically 13% above single crystals' measured values and 50% above polycrystals', and one in ten was off by a factor of 2."}, "notes": ["The conductivity is the ordered model's. Scattering by disorder is left out, so the disordered alloy's may be several times lower, above all where it mixes unlike masses.", "The conductivity is a mean over directions, for the perfect lattice as it is at 0 K, whether or not that survives to this temperature.", "The force constants were fitted to the forces in 178 randomly displaced supercells, with Born charges found by perturbation theory with r²SCAN.", "The strongest bonds set the cubic forces' share, which says little of a loosely held atom.", "The carriers' medians are weighted by the heat that each mode carries, and that of the free path needn't be the product of the other two. These medians follow whichever modes still carry the heat, so more scattering can raise them.", "Branches are counted from the lowest at each wavevector.", "The phonons' mesh has 1,377 wavevectors, and a listed mode's share of the heat is that of all its equivalent wavevectors together. The modes nearest Γ also stand for the longer waves that the mesh misses, so their shares, and those of the lowest frequencies, depend on the mesh.", "The grains' walls are taken to scatter every phonon.", "Wavevectors q are in the reciprocal axes of the conventional cell.", "The remaining notes are on the crystal's structure and ground state.", "The gap in r²SCAN is typically 20 to 30% too narrow, by our tests."], "structure": {"cell": {"a": 3.294, "b": 5.771, "c": 5.372}, "sites": [["In", "2a", 0, 0.176, 0], ["Al", "2b", 0.5, 0.3394, 0.4984], ["N", "2a", 0, 0.1893, 0.5937], ["N", "2b", 0.5, 0.3659, 0.1484]], "relaxed_in": "r²SCAN", "starting_structure": "an ordered model of a disordered alloy, made by putting other elements into a structure from the Materials Project or the Crystallography Open Database and relaxing it with the learned potential PET-OMat"}, "values": {"conductivity_W_per_m_K": 75, "conductivity_by_axis_W_per_m_K": {"a": 97, "b": 62, "c": 66}, "isotopically_pure_conductivity_W_per_m_K": 76, "conductivity_in_100_nm_grains_W_per_m_K": 22, "lattice_thermal_diffusivity_mm2_per_s": 33, "isochoric_heat_capacity_MJ_per_m3_K": 2.25, "heat_carriers": {"median_free_path_nm": 420, "median_speed_km_per_s": 3.5, "median_lifetime_ps": 120, "percent_of_heat_capacity_that_carries_half_the_heat": 1.1}, "frequency_below_which_heat_is_carried_cm-1": {"50%": 77, "90%": 232}, "percent_of_heat_by_frequency_cm-1": {"0 to 50": 24, "50 to 100": 45, "100 to 150": 17, "150 to 200": 4, "200 to 250": 2, "250 to 300": 3, "300 to 350": 3, "over 350": 3}, "percent_of_heat_by_branch": {"1": 29, "2": 25, "3": 26, "4": 5, "5": 3, "6": 2, "7 to 24": 11}, "modes_that_carry_the_most_heat": [{"branch": 3, "at": "q = (1/17, 1/9, 1/9)", "equivalent_wavevectors": 8, "frequency_cm-1": 77, "speed_km_per_s": 6.3, "lifetime_ps": 180, "percent_of_heat": 3.1}, {"branch": 3, "at": "q = (0, 1/9, 0)", "equivalent_wavevectors": 2, "frequency_cm-1": 46, "speed_km_per_s": 7.0, "lifetime_ps": 350, "percent_of_heat": 2.5}, {"branch": 3, "at": "q = (0, 1/9, 1/9)", "equivalent_wavevectors": 4, "frequency_cm-1": 67, "speed_km_per_s": 6.7, "lifetime_ps": 210, "percent_of_heat": 2.4}, {"branch": 3, "at": "q = (1/17, 0, 1/9)", "equivalent_wavevectors": 4, "frequency_cm-1": 63, "speed_km_per_s": 6.6, "lifetime_ps": 200, "percent_of_heat": 2.3}, {"branch": 1, "at": "q = (0, 0, 1/9)", "equivalent_wavevectors": 2, "frequency_cm-1": 25, "speed_km_per_s": 3.6, "lifetime_ps": 1000, "percent_of_heat": 2.2}, {"branch": 3, "at": "q = (1/17, 1/9, 0)", "equivalent_wavevectors": 4, "frequency_cm-1": 60, "speed_km_per_s": 6.5, "lifetime_ps": 190, "percent_of_heat": 2.0}, {"branch": 3, "at": "q = (1/17, 0, 0)", "equivalent_wavevectors": 2, "frequency_cm-1": 43, "speed_km_per_s": 6.9, "lifetime_ps": 310, "percent_of_heat": 2.0}, {"branch": 1, "at": "q = (1/17, 1/9, 1/9)", "equivalent_wavevectors": 8, "frequency_cm-1": 42, "speed_km_per_s": 3.7, "lifetime_ps": 290, "percent_of_heat": 1.8}], "heat_capacity_weighted_anharmonic_linewidth_percent_of_frequency": 0.38, "cubic_forces_at_classical_thermal_displacements_percent_of_harmonic": 14, "four_phonon_percent_of_heat_carrying_phonons_scattering": 4, "tunnelling_percent_of_conductivity": 0}, "ground_state": {"method": "r²SCAN", "program": "dft", "energy_above_hull_meV_per_atom": 39, "magnetic_order": "none"}, "notes_on_the_results": {"notes": ["The conductivity would be 4% higher without four-phonon scattering, and 2% lower in the relaxation-time approximation.", "Our own correction for the longest sound waves, which phono3py's mesh samples poorly, gives 13% of the conductivity.", "A separate calculation of its harmonic spectrum, by frozen waves, found no imaginary mode at its own wavevectors.", "The remaining notes are on the crystal's structure and ground state.", "Another structure of this formula, one from the Materials Project in space group Pna2_1, lies 26 meV per atom below the crystal."]}, "run_times": {"this_property": ["Drawing of randomly displaced supercells: 1 s on 4 vCPUs (Intel Xeon).", "r²SCAN single point, 166 runs: from 8 s (24 atoms, 18 k-points) to 25 s (40 atoms, 12 k-points) on 4 vCPUs, summing to 38 min.", "r²SCAN single point, 16 runs: from 6 s (40 atoms, 15 k-points) to 11 s (40 atoms, 3×3×3 k-mesh) on 16 vCPUs (AMD EPYC), summing to 2.2 min.", "r²SCAN DFPT permittivity and Born charges with their ground state (8 atoms, 144 k-points, further k-points of its own for the field's response): 15 s on 16 vCPUs (AMD EPYC).", "phono3py and FourPhonon, phonon Boltzmann transport with three-phonon scattering and randomly sampled four-phonon processes, after a fit of force constants to given forces (8 atoms, 1,377 three-phonon q-points): 4.5 min on 16 vCPUs (AMD EPYC).", "Together these used 4.4 vCPU-hours."]}}